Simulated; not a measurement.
{"series": "CH3NC(CH3)(O)NCH3* → CH3NC(CH3)O* + CH3N*, on the clean faces of conductors", "what_changes": "the face", "about": "These values are gathered from the members' own records, and the series may have further members that aren't given here. A pair of members is compared in the methods that have both. The methods disagree on it if two put it in opposite orders, each by more than any stated margin, and it's otherwise too close to tell if one is within that margin. Signs are counted likewise. A percentage is null where the mean size is within the margin. Agreement between methods doesn't show that they're right.", "quantities": [{"quantity": "the reaction's energy, in eV", "methods_and_checks": ["Plane-wave PAW DFT. rev-vdW-DF2 made the structures and vibrations, from starts that learned potentials proposed, and r²SCAN+rVV10, optB88-vdW and RPBE are single points on those structures. optB88-vdW is close kin to rev-vdW-DF2, so their agreement shows little, and RPBE has no dispersion, so it binds large fragments too weakly. A star marks what is adsorbed. Each fragment is alone in its cell on a clean face, where a film that grows is crowded and rough. Energies are electronic, with no zero-point energy unless they say so. Against 9 binding energies of H, O and small molecules on Ru, Rh and Ir, derived from measurements, the mean absolute error was 0.33 eV (29% of the mean size) in rev-vdW-DF2, 0.49 (43%) in r²SCAN+rVV10, 0.33 (29%) in optB88-vdW and 0.29 (25%) in RPBE. In rev-vdW-DF2, all of them were too strong. RPBE's error is mostly that of NH₃ and two alkanes, which it binds too weakly or not at all. In rev-vdW-DF2, 7 differences between them of over 0.2 eV (0.61 on average) were 25% off, and 100% had the right sign. So rev-vdW-DF2 missed our pass mark (0.2 eV and 25%, with differences under 50% off and 85% right in sign). Trends between faces are barely tested. No measured case had a halogen, a precursor or a large ligand, or was on Mo or a compound."], "members": [{"member": "Cu(111)", "rev-vdW-DF2": -1.4, "r²SCAN+rVV10": -1.45, "optB88-vdW": -1.44, "RPBE": -1.82}, {"member": "Ir(111)", "rev-vdW-DF2": -1.72, "r²SCAN+rVV10": -1.84, "optB88-vdW": -1.73, "RPBE": -1.95}, {"member": "Ni(111)", "rev-vdW-DF2": -1.71, "r²SCAN+rVV10": -1.61, "optB88-vdW": -1.77, "RPBE": -2.15}, {"member": "Rh(111)", "rev-vdW-DF2": -1.69, "r²SCAN+rVV10": -1.69, "optB88-vdW": -1.75, "RPBE": -2.16}, {"member": "Ru(0001)", "rev-vdW-DF2": -1.57, "r²SCAN+rVV10": -1.63, "optB88-vdW": -1.6, "RPBE": -1.85}, {"member": "Ru(10-11)", "rev-vdW-DF2": -1.37, "r²SCAN+rVV10": -1.41, "optB88-vdW": -1.33, "RPBE": -1.51}, {"member": "Ru(10-15)", "rev-vdW-DF2": -1.43, "r²SCAN+rVV10": -1.34, "optB88-vdW": -1.47, "RPBE": -2.4}], "agreement": {"margin": 0.05, "all methods but RPBE": {"on_each_member's_sign": {"agree": 7, "disagree": 0}, "on_each_pair's_order": {"agree": 14, "disagree": 1, "too_close_to_tell": 6}}, "all methods": {"on_each_member's_sign": {"agree": 7, "disagree": 0}, "on_each_pair's_order": {"agree": 9, "disagree": 8, "too_close_to_tell": 4}}, "r²SCAN+rVV10 against rev-vdW-DF2": {"on_each_member's_sign": {"agree": 7, "disagree": 0}, "on_each_pair's_order": {"agree": 14, "disagree": 1, "too_close_to_tell": 6}, "mean_difference": -0.0114, "mean_absolute_difference_as_percent_of_the_mean_size": 4.2, "mean_absolute_difference_in_changes_between_members_as_percent_of_their_mean_size": 52.3}, "optB88-vdW against rev-vdW-DF2": {"on_each_member's_sign": {"agree": 7, "disagree": 0}, "on_each_pair's_order": {"agree": 16, "disagree": 0, "too_close_to_tell": 5}, "mean_difference": -0.0286, "mean_absolute_difference_as_percent_of_the_mean_size": 2.6, "mean_absolute_difference_in_changes_between_members_as_percent_of_their_mean_size": 21.2}, "RPBE against rev-vdW-DF2": {"on_each_member's_sign": {"agree": 7, "disagree": 0}, "on_each_pair's_order": {"agree": 11, "disagree": 4, "too_close_to_tell": 6}, "mean_difference": -0.421, "mean_absolute_difference_as_percent_of_the_mean_size": 27.1, "mean_absolute_difference_in_changes_between_members_as_percent_of_their_mean_size": 162.2}}}, {"quantity": "the barrier, as the rise from the reactants to the highest of them, the top and the products, in eV", "methods_and_checks": ["Plane-wave PAW DFT. rev-vdW-DF2 made the structures and vibrations, from starts that learned potentials proposed, and r²SCAN+rVV10, optB88-vdW and RPBE are single points on those structures. optB88-vdW is close kin to rev-vdW-DF2, so their agreement shows little, and RPBE has no dispersion, so it binds large fragments too weakly. A star marks what is adsorbed. Each fragment is alone in its cell on a clean face, where a film that grows is crowded and rough. Energies are electronic, with no zero-point energy unless they say so. Against 15 barriers of small molecules on Ru, Rh, Ir and NiAl, derived from measurements (three are those of functionals that match molecular beams, one of them RPBE), the mean absolute error was 0.41 eV (46% of the mean size) in rev-vdW-DF2, 0.50 (55%) in r²SCAN+rVV10, 0.35 (39%) in optB88-vdW and 0.16 (18%) in RPBE. On average rev-vdW-DF2 put the 7 from the gas 0.56 eV (77%) too low, the 5 splittings on the surface 0.29 eV (31%) too low and the 3 recombinations 0.28 eV (22%) too high. In rev-vdW-DF2, 29 differences between them of over 0.2 eV (0.87 on average) were 58% off, and 86% had the right sign. So rev-vdW-DF2 missed our pass mark (0.2 eV and 25%, with differences under 50% off and 85% right in sign). RPBE met it. Trends between faces are barely tested. No measured case had a halogen, a precursor or a large ligand, or was on Mo or a silicide."], "members": [{"member": "Cu(111)", "rev-vdW-DF2": 0.32, "r²SCAN+rVV10": 0.31, "optB88-vdW": 0.3, "RPBE": 0.29}, {"member": "Ir(111)", "rev-vdW-DF2": 0.33, "r²SCAN+rVV10": 0.34, "optB88-vdW": 0.31, "RPBE": 0.29}, {"member": "Ni(111)", "rev-vdW-DF2": 0.28, "r²SCAN+rVV10": 0.29, "optB88-vdW": 0.26, "RPBE": 0.26}, {"member": "Rh(111)", "rev-vdW-DF2": 0.27, "r²SCAN+rVV10": 0.29, "optB88-vdW": 0.24, "RPBE": 0.22}, {"member": "Ru(0001)", "rev-vdW-DF2": 0.29, "r²SCAN+rVV10": 0.29, "optB88-vdW": 0.29, "RPBE": 0.3}, {"member": "Ru(10-11)", "rev-vdW-DF2": 0.52, "r²SCAN+rVV10": 0.54, "optB88-vdW": 0.51, "RPBE": 0.46}, {"member": "Ru(10-15)", "rev-vdW-DF2": 0.51, "r²SCAN+rVV10": 0.61, "optB88-vdW": 0.49, "RPBE": 0.0}], "agreement": {"margin": 0.05, "all methods but RPBE": {"on_each_member's_sign": {"agree": 7, "disagree": 0}, "on_each_pair's_order": {"agree": 10, "disagree": 0, "too_close_to_tell": 11}}, "all methods": {"on_each_member's_sign": {"agree": 6, "disagree": 0, "too_close_to_tell": 1}, "on_each_pair's_order": {"agree": 5, "disagree": 6, "too_close_to_tell": 10}}, "r²SCAN+rVV10 against rev-vdW-DF2": {"on_each_member's_sign": {"agree": 7, "disagree": 0}, "on_each_pair's_order": {"agree": 10, "disagree": 0, "too_close_to_tell": 11}, "mean_difference": 0.0214, "mean_absolute_difference_as_percent_of_the_mean_size": 6.7, "mean_absolute_difference_in_changes_between_members_as_percent_of_their_mean_size": 30.4}, "optB88-vdW against rev-vdW-DF2": {"on_each_member's_sign": {"agree": 7, "disagree": 0}, "on_each_pair's_order": {"agree": 11, "disagree": 0, "too_close_to_tell": 10}, "mean_difference": -0.0171, "mean_absolute_difference_as_percent_of_the_mean_size": 4.8, "mean_absolute_difference_in_changes_between_members_as_percent_of_their_mean_size": 8.8}, "RPBE against rev-vdW-DF2": {"on_each_member's_sign": {"agree": 6, "disagree": 0, "too_close_to_tell": 1}, "on_each_pair's_order": {"agree": 6, "disagree": 5, "too_close_to_tell": 10}, "mean_difference": -0.1, "mean_absolute_difference_as_percent_of_the_mean_size": 28.6, "mean_absolute_difference_in_changes_between_members_as_percent_of_their_mean_size": 132.8}}}]}